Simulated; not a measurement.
{"formula": "CaGeO3", "space_group": "I4_1/a", "property": "point defect", "of": {"defect": "interstitial H"}, "method": {"name": "DD-RSH-CAM supercell at one k-point, with the atoms held where r²SCAN left them after a search in PBEsol, and corrected for its size", "program": "VASP 6.6.1, with our DFT code for the band gap and the permittivities, and pydefect 0.10.1 for the correction", "known_error": "Hydrogen's levels were 0.13 eV from measured ones on average in eight semiconductors, though in wide gaps it came out deep where a shallow state is also seen."}, "notes": ["Charges from +1 to −1 were calculated, in a supercell of 80 atoms whose images lie 10.8 Å apart. There, at one mean-value k-point, away from Γ, VASP relaxed eleven defect structures with PBEsol, and then, with r²SCAN, the best at each charge that the defect held. A relaxation stops, often at its first step in the second functional, once it is predicted to gain under 4 meV more in the first or 8 meV in the second, and that gain is counted. One that runs out of steps may have up to 50 meV left. The size correction (after Kumagai and Oba) uses a static permittivity of 10.0 to 10.4 by axis.", "VASP then ran DD-RSH-CAM on four of the defect's structures and on the perfect cell, with the atoms held. Those are the states that were stable in r²SCAN or might become so, and the hybrid hasn't tested any other charge. The valence-band top is the perfect cell's highest level, moved by r²SCAN's step from its k-point to the true top, and the gap of 6.4 eV is DD-RSH-CAM's by our DFT code. DD-RSH-CAM's share of exact exchange falls from 100% at short range to 29% at long range, which is the inverse of the crystal's electronic permittivity, and is half way between at 0.3 Å.", "Only its likeliest places were calculated, so a lower one may have been missed. Only the nearest neighbours are listed, so longer bonds may be left out.", "In our tests on nine oxides of Zn, Cd or main-group metals, DD-RSH-CAM's gap was always wider than the measured one, by 0.7 eV on average. So this gap may be too wide, and levels may lie nearer one edge or both than is given.", "The remaining notes are on the crystal's structure and ground state.", "The measured crystal that matches it was made under high pressure, and may be only metastable at normal pressure.", "The gap in r²SCAN is typically 20 to 30% too narrow, by our tests."], "structure": {"origin_choice": 2, "cell": {"a": 12.519, "c": 12.363}, "sites": [["Ca", "8c", 0, 0, 0], ["Ca", "8e", 0, 0.25, 0.373], ["Ca", "16f", 0.1244, 0.0034, 0.2473], ["Ge", "4a", 0, 0.25, 0.125], ["Ge", "4b", 0, 0.25, 0.625], ["Ge", "8d", 0, 0, 0.5], ["Ge", "16f", 0.1266, 0.0148, 0.7429], ["O", "16f", 0.0305, 0.0666, 0.8292], ["O", "16f", 0.0406, 0.1468, 0.5346], ["O", "16f", 0.0423, 0.4569, 0.3606], ["O", "16f", 0.0677, 0.3332, 0.0331], ["O", "16f", 0.1391, 0.4739, 0.5563], ["O", "16f", 0.1717, 0.0384, 0.0503]], "relaxed_in": "r²SCAN", "starting_structure": "a measured one from the Crystallography Open Database"}, "values": {"host_band_gap_eV": 6.4, "stable_charges": [1, -1], "transition_levels": [{"charges": "+1/-1", "above_valence_band_eV": 5.7, "below_conduction_band_eV": 0.7}]}, "ground_state": {"method": "r²SCAN", "program": "our DFT code", "energy_above_hull_meV_per_atom": 0, "magnetic_order": "none"}, "notes_on_the_results": {"notes": ["As the Fermi level rises through the gap, the defect's charge goes from +1 to −1. (+1/−1) lies 5.70 eV above the valence-band top and 0.70 eV below the conduction-band bottom. It takes more than one electron at once (negative U), and there the charge 0 lies 0.64 eV higher by a hydrogen-like estimate.", "Counting from the valence-band top, the study from r²SCAN's energies, in HSE06's gap of 4.6 eV, has (+1/−1) at 4.24 eV. That puts (+1/−1) 0.34 eV below HSE06's conduction-band bottom.", "At a charge of +1, it has 1 O at 1.07 Å. At a charge of −1, it has 2 Ge at 1.55 to 1.81 Å."]}, "run_times": {"this_property": ["Our DFT code, r²SCAN DFPT permittivity and Born charges with their ground state (80 atoms, 16 k-points, further k-points of its own for the field's response): 51 s on 16 vCPUs (AMD EPYC).", "Our DFT code, RPA@r²SCAN dielectric matrix at one q-point with its ground state (80 atoms, 1 k-point, 4,042 empty bands, 100 eV screening cutoff): 6.8 min on 16 vCPUs (AMD EPYC).", "Our DFT code, DD-RSH-CAM single point (80 atoms, 4 k-points): 4.2 min on 32 vCPUs (AMD EPYC).", "Our DFT code, r²SCAN single point (80 atoms, 16 k-points): 16 s on 16 vCPUs (AMD EPYC).", "Our DFT code, HSE06 single point (80 atoms, 4 k-points): 3.2 min on 32 vCPUs (AMD EPYC).", "Our DFT code, r²SCAN single point with band energies (80 atoms, 3×3×3 k-mesh, bands at 4 k-points): 24 s on 16 vCPUs (AMD EPYC).", "Our DFT code, r²SCAN DFPT Γ-point phonons, permittivity and Born charges with their ground state (80 atoms, 16 k-points, further k-points of its own for the field's response): 5.7 min on 16 vCPUs (AMD EPYC).", "pydefect, finite-size charge corrections, 16 runs: 2 to 3 s each on 4 vCPUs, summing to 34 s.", "Its runs, timed or not, include those on the perfect crystal, and the semilocal search for the defect's structures."]}}